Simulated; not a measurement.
{"formula": "Cs2Ba3Cu2Sb2S10", "space_group": "C2/m", "property": "dielectric response", "method": {"name": "r²SCAN perturbation theory for the field, and r²SCAN+rVV10 finite displacements for the vibrations, at 0 K", "program": "dft", "known_error": "In our tests against measurements, in r²SCAN, electronic permittivities over 5, in transition metals' compounds, were typically 16% too high (12 crystals), and static ones under 20 in those compounds were 13% off (10, mostly measured at room temperature)."}, "notes": ["Our six compounds of Cu had electronic permittivities 15 to 38% too high.", "The indices and the reflectance, at normal incidence, hold well below the gap and above the vibrations, and the polarisability is by Clausius and Mossotti's relation. A single permittivity is a mean over directions, and the single index and the reflectance follow from the mean electronic permittivity. The principal indices are listed lowest first, and the birefringence is their spread.", "Tensors have x along a and y in the plane of a and b, and a Born tensor is that of the atom at its site's listed position, with a row for each direction of the field. An element's sites are numbered in the structure's order.", "The listed frequencies are harmonic, at Γ and transverse, with each degenerate set given once. Stability away from Γ wasn't calculated.", "The values leave out spin–orbit coupling.", "The remaining notes are on the crystal's structure and ground state.", "r²SCAN+rVV10 puts Cu's and Ag's filled d levels too high, so such a compound's gap is typically 0.6 to 1.1 eV too narrow, and can close."], "values": {"static_permittivity": 11.9, "electronic_permittivity": 5.61, "ionic_permittivity": 6.32, "refractive_index": 2.37, "principal_refractive_indices": [2.209, 2.368, 2.519], "birefringence": 0.31, "reflectance_below_the_gap": 0.165, "electronic_polarisability_Å3_per_formula_unit": 72.2, "static_permittivity_tensor": [[11.1, 0, -0.5], [0, 14.5, 0], [-0.5, 0, 10.2]], "electronic_permittivity_tensor": [[5.18, 0, -0.36], [0, 6.34, 0], [-0.36, 0, 5.3]], "born_charges_e": [{"site": "Cs", "mean": 1.52, "tensor": [[1.5, 0, -0.16], [0, 1.33, 0], [0.05, 0, 1.74]]}, {"site": "Ba1", "mean": 2.95, "tensor": [[2.11, 0, -0.43], [0, 2.95, 0], [-0.41, 0, 3.79]]}, {"site": "Ba2", "mean": 2.65, "tensor": [[3.09, 0, 0.46], [0, 2.68, 0], [0.22, 0, 2.19]]}, {"site": "Cu", "mean": 0.46, "tensor": [[0.69, 0, 0.07], [0, 0.69, 0], [-0.24, 0, 0.01]]}, {"site": "Sb", "mean": 2.15, "tensor": [[1.77, 0, -0.93], [0, 2.84, 0], [-0.63, 0, 1.84]]}, {"site": "S1", "mean": -1.92, "tensor": [[-1.77, 0, 0.64], [0, -1.67, 0], [0.22, 0, -2.32]]}, {"site": "S2", "mean": -1.12, "tensor": [[-1.21, 0.05, 0.15], [-0.1, -1.08, -0.34], [0.19, -0.59, -1.07]]}, {"site": "S3", "mean": -2.05, "tensor": [[-1.95, 0.38, -0.08], [0.55, -2.59, -0.1], [0.1, -0.34, -1.6]]}], "infrared_active_frequencies_cm-1": [49, 59, 60, 62, 66, 71, 76, 81, 86, 89, 90, 99, 113, 136, 145, 153, 157, 165, 196, 212, 223, 244, 292, 316, 329, 349, 420], "permittivity_that_each_adds": [0.52, 0.06, 0.02, 0.01, 0.16, 1.12, 0.37, 0.0, 0.01, 0.3, 0.52, 0.33, 0.37, 0.73, 0.0, 0.63, 0.22, 0.15, 0.05, 0.05, 0.18, 0.08, 0.01, 0.22, 0.16, 0.04, 0.01], "other_optical_frequencies_cm-1": [44, 56, 61, 64, 70, 73, 75, 80, 82, 98, 101, 102, 107, 130, 141, 150, 170, 173, 207, 218, 252, 259, 271, 314, 325, 358, 426], "highest_polar_longitudinal_frequency_cm-1": 421}, "structure": {"cell": {"a": 16.109, "b": 7.41, "c": 9.362, "beta": 116.67}, "sites": [["Cs", "4i", 0.2888, 0, 0.0665], ["Ba", "2a", 0, 0, 0], ["Ba", "4i", 0.1655, 0, 0.5117], ["Cu", "4h", 0, 0.2923, 0.5], ["Sb", "4i", 0.4336, 0, 0.7772], ["S", "4i", 0.3844, 0, 0.4906], ["S", "8j", 0.063, 0.1448, 0.7359], ["S", "8j", 0.1677, 0.2554, 0.2267]], "relaxed_in": "r²SCAN+rVV10", "starting_structure": "a calculated one from the Open Quantum Materials Database"}, "ground_state": {"method": "r²SCAN+rVV10", "program": "dft", "energy_above_hull_meV_per_atom": 0, "magnetic_order": "none"}, "notes_on_the_results": {"notes": ["Of the 6.32 that the ions add to the mean permittivity, 1.12 comes from the vibration at 71 cm⁻¹ (kinetic energy 32% S, 27% Ba, 18% Cu and 16% Cs), 0.73 from that at 136 cm⁻¹ (70% S and 19% Ba) and 0.63 from that at 153 cm⁻¹ (78% S and 16% Cu). The lowest vibration that adds 0.1 or more is at 49 cm⁻¹ (57% Ba, 28% Cs and 14% S), and adds 0.52. The polar vibrations' mean frequency, weighted by what each adds and taken over inverse squares, is 88 cm⁻¹.", "The lowest optical vibration's kinetic energy is 63% Ba, 19% Cu and 13% S, and the highest one's 100% S.", "The structure's symmetry forbids piezoelectricity."]}, "run_times": {"this_property": ["r²SCAN+rVV10 finite-difference Γ-point phonons with their ground state (19 atoms, 36 k-points): 2.6 min on 16 vCPUs (AMD EPYC).", "r²SCAN DFPT permittivity and Born charges with their ground state (19 atoms, 36 k-points, further k-points of its own for the field's response): 53 s on 16 vCPUs (AMD EPYC).", "Together these used 55 vCPU-minutes."]}}